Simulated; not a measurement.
{"compound": "Si5H8Cl4", "formula": "H8Cl4Si5", "g_per_mol": 290.3, "smiles": "Cl[SiH2][Si]([SiH2]Cl)([SiH2]Cl)[SiH2]Cl", "crystal": "The start is a measured structure (at 150 K, Harald Stueger et al., 2012, doi:10.1021/ic300214y; COD 4329335). As it's used here, it's in I-4 and is made of molecules, with 1 H8Cl4Si5 in a primitive cell.", "method": "Plane-wave PAW DFT in VASP 6.6.1, at 520 eV, without spin–orbit coupling. rev-vdW-DF2 relaxed the crystal, with its cell and in its starting symmetry unless a mode at Γ proved clearly unstable, and the free molecule. r²SCAN-D4, r²SCAN+rVV10 and, in all but the dearest crystals, PBE0-D4 are single points on those structures. The compound is taken to stay this crystal and to evaporate whole: melting, other crystal forms, the loss of a ligand and decomposition weren't calculated, so a value doesn't show that it can be sublimed. Each molecule is in a cube that keeps it over 9 Å from its images, with a dipole correction. The crystal's k-mesh is 3×2×2 for its energies, in a primitive cell of 6.9×7.3×7.3 Å. PBE0's exact exchange is cut off at 7 Å in both phases. No larger or smaller molecule was tried in the vapour. Every method shares rev-vdW-DF2's harmonic vibrations. The crystal has no thermal expansion or disorder, which overstates the entropy of sublimation and the pressure. The gas is ideal, with one conformer and any mirror image. Above its melting point the real pressure is the liquid's, which is lower. The vibrations come from finite differences, of 0.007 Å in the gas and 0.015 Å in the crystal, in a cell of 68 atoms at one k-point, with Phonopy and no dipole–dipole correction. Imaginary modes count as real, and none as under 8 cm⁻¹. By our own approximation, each group that can turn has a weak further spring, so that its entropy tends to a free rotor's and doesn't grow without limit.", "known_errors": ["In a check against measurements, rev-vdW-DF2 met our marks for enthalpies and temperatures, but missed our mark for changes between like compounds. They're mostly halides, carbonyls, cyclopentadienyls and β-diketonates, with no amide or alkoxide. Some vibrations, single points and gases' shapes were redone after its first scores.", "On 69 measured crystals the enthalpy's mean error was 13% in rev-vdW-DF2, 13% in r²SCAN-D4, 19% in r²SCAN+rVV10 and 11% in PBE0-D4, with biases of +8%, +3%, +17% and +3%. Part of that is the measurements', as two of one compound differ by 13% on average, in the 39 that have several. In rev-vdW-DF2 the change between 92 like pairs was off by 14 kJ/mol (81% of its mean size), with the right sign in 40 of the 53 changes of 10 kJ/mol or more.", "On 29, the kelvins at which a measured pressure is reached were off by 8%, 12%, 8% and 12%, in that order of methods, and the pressures by a mean 1.0, 1.6, 1.0 and 1.7 powers of ten. For the 16 metal-organics, hypothetical packings included, log10 of the calculated pressure over the measured one averaged +1.2, +1.9, +0.1 and +2.4, and 9 M(acac)3's entropies of sublimation were 12 to 20% too high, which r²SCAN+rVV10's high enthalpies offset.", "Hypothetical packings were off by 24% in 25 enthalpies and 15% in 6 temperatures, in rev-vdW-DF2. The worst temperature, ZrBr4's, was off by -44%.", "A second DFT program, our DFT code, repeated 44 early crystals' static energies on the same structures. It differed by a mean 1.5% in r²SCAN+rVV10, but was always lower in rev-vdW-DF2: by 4 to 7% for compounds with carbon, and by up to 18% for halides.", "In small crystals, 680 eV (six tested) or finer grids (five) moved the static energies by 0.6% at most. Another 3 Å on the least vacuum and the mesh's least repeat (eleven) moved them by up to 0.3%, or 2% in SbI3. A larger cell for the vibrations moved six crystals' entropies by up to 1.6%, and their lowest optical modes by up to 7%, but in 39 whose first cell had forces of over 0.04 eV/Å it moved the entropy by up to 6%, and in 17 of those a low mode by 10 to 58%. ", "For a random 30 early molecules of over 35 atoms, a longer search of the gas's shapes, from another seed, gained at most 0.6 kJ/mol (0.3% of the static energy). "], "spin": {"net_unpaired_electrons": "0", "about": "No other spin of the crystal's own molecule was calculated."}, "sublimation": [{"change": "Si5H8Cl4, crystal → Si5H8Cl4, gas", "static_energy_kJ_per_mol": {"rev-vdW-DF2": 122.0, "r²SCAN-D4": 99.7, "r²SCAN+rVV10": 115.6, "PBE0-D4": 113.3, "range": "22.3 kJ/mol, 20% of their mean size"}, "enthalpy_at_298_K_kJ_per_mol": {"rev-vdW-DF2": 115.6, "r²SCAN-D4": 93.4, "r²SCAN+rVV10": 109.3, "PBE0-D4": 107.0, "range": "22.2 kJ/mol, 21% of their mean size"}, "entropy_at_298_K_and_1_bar_J_per_mol_K": 289, "zero_point_change_kJ_per_mol": -6.7}], "vapour_pressure_over_the_crystal": {"°C": [25, 75, 125], "log10_Pa": {"r²SCAN-D4": [3.7, 6.1, 7.8], "r²SCAN+rVV10": [0.9, 3.7, 5.7], "PBE0-D4": [1.4, 4.0, 6.0]}, "K_at_which_it_is_133_Pa_(1_Torr)": {"rev-vdW-DF2": 336, "r²SCAN-D4": 271, "r²SCAN+rVV10": 318, "PBE0-D4": 311, "range": "65 K, 21% of their mean size"}}, "parts_of_the_first_static_energy_kJ_per_mol": {"parting_the_rigid_molecules_in_rev-vdW-DF2": 139.7, "their_relaxing_in_the_gas_in_rev-vdW-DF2": -17.8, "the_D4_term_of_r²SCAN-D4": 60.1, "the_D4_term_of_PBE0-D4": 124.6}, "in_rev-vdW-DF2": {"mean_bonds_Å": {"measured": {"Si–Cl": 2.074, "Si–Si": 2.345}, "relaxed_crystal": {"Si–Cl": 2.102, "Si–Si": 2.357}, "gas": {"Si–Cl": 2.078, "Si–Si": 2.344}}, "crystal": {"density_g_per_cm3": 1.684, "short_contacts_between_molecules_Å": {"Cl···Si": 3.43, "Si···Si": 4.06, "Si···H": 3.32}, "lowest_optical_modes_at_Γ_cm-1": "55 73 77 77 88 101 101 104 114 126 126 135", "space_group": "I-4", "hall_symbol": "I -4", "cell_Å_and_degrees": [9.078, 9.078, 6.946, 90.0, 90.0, 90.0], "fractional_sites": "Cl 0.1935 0.7984 0.0144; Si 0.1952 0.5681 0.0447; Si 0.0000 0.5000 0.2500; H 0.3431 0.5270 0.1209; H 0.1739 0.5104 0.8458"}, "gas": {"Si5H8Cl4": {"search": "The learned potential OrbMol-v2 relaxed 24 shaken starts, with any groups turned, and no other isomer tried. DFT relaxed the shape that it has in the crystal's start, and the potential's lowest. The first ended lower, by 0.4 kJ/mol.", "dipole_D": 0.01, "symmetry_within_0.3_Å": {"symmetry_number": 2}, "lowest_modes_cm-1": "9i 15 24 24 33 56 56 65 81 108 145 145", "structure_Å": "Cl 3.170 -1.617 -0.222; Cl -3.036 -1.602 -0.964; Cl -0.977 2.610 -2.225; Cl 0.843 0.609 3.411; Si 2.270 0.228 -0.539; Si -1.017 -1.536 -1.450; Si -1.088 2.064 -0.223; Si -0.165 -0.757 2.212; Si 0.000 0.000 0.000; H 2.464 0.591 -1.973; H 2.947 1.232 0.331; H -0.461 -2.909 -1.280; H -0.896 -1.115 -2.875; H -0.421 3.131 0.579; H -2.528 1.975 0.155; H -1.582 -0.812 2.674; H 0.476 -2.092 2.390"}}}, "doubts": ["Some of these results are doubtful; see the notes after them."], "notes_on_the_results": {"doubts": ["Free Si5H8Cl4 has 1 mode under 15 cm⁻¹ in size. Unless it's only a group's turning, such a mode swings too far in the harmonic model, and each may overstate the pressure two to four times."]}, "run_times": ["r²SCAN single point on a molecule, to choose its spin, in VASP (17 atoms): 36 s on 16 vCPUs (AMD EPYC).", "rev-vdW-DF2 relaxation of a crystal and its cell in VASP (17 atoms): 53 s on 16 vCPUs (AMD EPYC).", "rev-vdW-DF2 force constants of a crystal by finite differences in VASP (68 atoms): 563 s on 16 vCPUs (Intel Xeon).", "phonons and free energies from the force constants, in Phonopy (17 atoms): 5 s on 4 vCPUs (Intel Xeon).", "single points on a crystal, up to r²SCAN+rVV10, in VASP (17 atoms): 58 s on 16 vCPUs (AMD EPYC).", "single points on a crystal, up to PBE0, in VASP (17 atoms): 192 s on 16 vCPUs (AMD EPYC).", "rev-vdW-DF2 single point on a molecule in its crystal's shape, in VASP (17 atoms): 68 s on 16 vCPUs (AMD EPYC).", "a search of a molecule's shapes, with the learned potential OrbMol-v2 (17 atoms): 16 s on 8 vCPUs (Intel Xeon).", "rev-vdW-DF2 relaxation of a molecule in VASP, 2 runs (17 atoms): 205 to 369 s each on 16 vCPUs (AMD EPYC).", "rev-vdW-DF2 force constants of a molecule by finite differences in VASP (17 atoms): 890 s on 16 vCPUs (AMD EPYC).", "single points on a molecule, up to r²SCAN+rVV10, in VASP (17 atoms): 195 s on 16 vCPUs (Intel Xeon).", "single points on a molecule, up to PBE0, in VASP (17 atoms): 77 s on 16 vCPUs (AMD EPYC)."]}